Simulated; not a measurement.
{"formula": "C14H36Cd2Cl8N6", "space_group": "P-1", "property": "effective masses", "method": {"name": "r²SCAN+rVV10 without spin–orbit coupling or phonons, as the bare bands' conductivity masses, averaged over each edge's carriers at 300 K", "program": "The DFT code and BoltzTraP2 26.3.1"}, "notes": ["A carrier's mass is the harmonic mean over directions.", "The distance to the next band is the least at one k-point, among the states within 0.1 eV of the edge.", "A density-of-states mass gives the effective density of states at 300 K, and can lie under the conductivity mass where a band isn't parabolic.", "Values are capped at 50 mₑ. A heavier mass is only rough, and the interpolation's noise can make it far too light.", "Coordinates of k are in the reciprocal axes of the conventional cell.", "The remaining notes are on the crystal's structure and ground state.", "In a crystal of molecules, the gap in r²SCAN+rVV10 was typically 35 to 45% narrower than by G₀W₀ in our tests."], "caution": "Some of these results are doubtful; see the notes after them.", "values": {"electron_mass_mₑ": 1.9, "electron_masses_by_direction_mₑ": {"at 22° from a": 1.4, "at 13° from [1−11]": 1.8, "at 18° from [011]": 3.6}, "electron_density_of_states_mass_mₑ": 2.0, "effective_density_of_conduction_states_at_300_K_per_cm3": 7.3e+19, "conduction_bottom_at": "Γ", "distance_to_the_next_conduction_band_eV": 0.29, "hole_mass_mₑ": 11, "hole_masses_by_direction_mₑ": {"at 2° from a": 4.2, "along b": 25, "normal to the ab plane": "over 50"}, "hole_density_of_states_mass_mₑ": 8.5, "effective_density_of_valence_states_at_300_K_per_cm3": 6.3e+20, "valence_top_at": "zone-boundary point k = (0.5, 0, −0.5)", "distance_to_the_next_valence_band_eV": 0.02}, "structure": {"cell": {"a": 8.293, "b": 9.305, "c": 9.416, "alpha": 94.39, "beta": 102.26, "gamma": 91.18}, "sites": [["N", "2i", 0.0179, 0.306, 0.2769], ["N", "2i", 0.1513, 0.9256, 0.6538], ["N", "2i", 0.3476, 0.6784, 0.7029], ["H", "2i", 0.0158, 0.0594, 0.7778], ["H", "2i", 0.0195, 0.7032, 0.6262], ["H", "2i", 0.0613, 0.5491, 0.8818], ["H", "2i", 0.1178, 0.3774, 0.2988], ["H", "2i", 0.1019, 0.1661, 0.1244], ["H", "2i", 0.1232, 0.1263, 0.5597], ["H", "2i", 0.1586, 0.9488, 0.8778], ["H", "2i", 0.1585, 0.9741, 0.4458], ["H", "2i", 0.1588, 0.7209, 0.9214], ["H", "2i", 0.1824, 0.1402, 0.3095], ["H", "2i", 0.2179, 0.4831, 0.6945], ["H", "2i", 0.2711, 0.6963, 0.6041], ["H", "2i", 0.3479, 0.5373, 0.8664], ["H", "2i", 0.3712, 0.0457, 0.7641], ["H", "2i", 0.3764, 0.8219, 0.8932], ["H", "2i", 0.3812, 0.9445, 0.6012], ["H", "2i", 0.4479, 0.628, 0.6767], ["H", "2i", 0.4597, 0.1718, 0.1979], ["Cd", "2i", 0.341, 0.6708, 0.2855], ["C", "2i", 0.0683, 0.9523, 0.7754], ["C", "2i", 0.0706, 0.1603, 0.2305], ["C", "2i", 0.0922, 0.0108, 0.5298], ["C", "2i", 0.117, 0.6356, 0.8347], ["C", "2i", 0.2586, 0.574, 0.7752], ["C", "2i", 0.3308, 0.9431, 0.6995], ["C", "2i", 0.4065, 0.821, 0.7861], ["Cl", "2i", 0.0937, 0.6411, 0.3973], ["Cl", "2i", 0.2938, 0.8847, 0.1491], ["Cl", "2i", 0.3063, 0.4415, 0.1278], ["Cl", "2i", 0.4046, 0.3162, 0.5229]], "relaxed_in": "r²SCAN+rVV10", "starting_structure": "a measured one from the Crystallography Open Database"}, "ground_state": {"method": "r²SCAN+rVV10", "program": "dft", "energy_above_hull_meV_per_atom": 138, "magnetic_order": "none"}, "notes_on_the_results": {"notes": ["Holes, whose edge lies at the zone-boundary point k = (0.5, 0, −0.5): 4.17 mₑ at 2° from a, 25.0 along b and 270 normal to the ab plane, with a harmonic mean of 10.6. Their density-of-states mass, with all bands and valleys, is 8.54 mₑ. At the edge's own wavevector, the next band lies 0.07 eV lower. Among the states within 0.1 eV of the edge, that vertical distance falls to about 0.02 eV."], "on_the_method": {"known_error": "We have no test on crystals of molecules or on bands as narrow as its holes', whose masses depend strongly on the functional, and whose real carriers often hop as small polarons."}}, "run_times": {"this_property": ["r²SCAN+rVV10 single point with band energies, 5 runs (66 atoms, 18 k-points): from 30 s (bands at 42 k-points) to 97 s (bands at 320 k-points) on 16 vCPUs, summing to 5.4 min.", "BoltzTraP2, band interpolation and Boltzmann transport (66 atoms, 4 bands, 507 irreducible k-points): 4 s on 4 vCPUs (AMD EPYC).", "Together these used 86 vCPU-minutes."]}}